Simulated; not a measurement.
{"property": "binding energies and charge levels of a defect pair", "host": "silicon", "formula": "Si", "space_group": "Fd-3m", "defect": "N on a site of Si next to S on a site of Si", "symbol": "N_Si–S_Si", "method": "The defects' values and the gaps are calculated by DFT, and not measured. The main ones are the hybrid HSE06's, with r²SCAN's beside them where those were obtained. The program is the DFT code, a plane-wave PAW code, at 420 eV, with one mean-value k-point in each supercell. In every functional the cell is held at r²SCAN's lattice, and the host's sites and the distances between them are r²SCAN's. At each charge r²SCAN relaxed many starts in the small cell (sites, bonds made or broken, spins and random moves), and the best of those in the main cell. HSE06 then relaxed the best few at the charges that might be stable, with further starts where a carrier might settle on one atom. In the main cell the lowest states' energies add r²SCAN's change from that k-point to a 2×2×2 mesh. Charged cells have Kumagai and Oba's correction (Phys. Rev. B 89, 195205), by our own code, with the static permittivity. Band edges are the perfect crystal's in the same functional, a hybrid's from a coarse mesh plus r²SCAN's change to a fine one, and they aren't shifted to the measured gap. As a check of the size, r²SCAN's lowest structures were relaxed again in the large cell. There is no spin–orbit coupling, dispersion term or vibrational energy. Each run's spin is collinear and fixed. Open shells with no net spin were tried only on dangling bonds in a covalent crystal, or where some moments had turned over by themselves. Holes on separate anions were mostly tried only with parallel spins, so their net spin is undecided.", "known_error": "Against 60 measured levels of pairs, most of them in Si and none a deep one in an oxide, this method's HSE06 missed by 0.09 eV on average and by at most 0.42, so close levels or spins may be in the wrong order, and 14 of the 60 came out metastable or at or beyond a band's edge. Against 18 measured binding energies HSE06 missed by 0.21 eV on average and by at most 0.74, nearly always binding too strongly. Other functionals' values weren't checked against measurements. Levels in wide-gap oxides and nitrides are probably less sure, since they move with the share of exact exchange. The large cell moved about 95% of r²SCAN's levels and bindings by 0.09 eV or less, though it tends to move a layered host's further. Searching 61 defects again, with three times the random moves, found a lower state in HSE06 for 5 of them, by 0.2 to 0.5 eV, and at 7 of 183 stable charges.", "definitions": "The two parts are nearest neighbours of their kinds of site, and an interstitial lies beside its partner or on an atom beside it. A binding energy is the separate parts' energy less the pair's, so it's positive where they attract. At a fixed charge the parts share it in the cheapest way that their counted states allow, which may leave a hole (h⁺) or an electron (e⁻) to the crystal. At a given Fermi level each has its own stable charge, and electrons come and go at that level. A neutral defect is the lowest of its neutral state and its charged ones with their carriers given to the crystal, at the band's edge or self-trapped. Each charge has the lowest sites, shape and spin that were found for it, so a level may join states on unlike sites. Levels are thermodynamic. Stable charges, structures and unlabelled values are HSE06's. A level at or just beyond an edge is of a localised state, and may lie inside the real gap, above all where HSE06's is too narrow. Another functional's values are for the same charges, from its own valence band, and may lie outside its own gap. They're left out where no such state was obtained in it, or its lowest isn't counted. A state isn't counted if a carrier has over 30% of its weight spread on the far half of the atoms, so shallow, hydrogen-like levels are missing, and such a donor or acceptor shows as charged across the gap. Nor is one in which the host breaks down at an extreme charge, by joining its anions with more holes than the parts bring or by further atoms leaving their sites, though most that have a milder charge's shape do count, as do most pairs with v_O at +2. Such states weren't searched in full. A state's energy is its cell's less the perfect cell's, with its electrons exchanged at the valence band's top and no reservoir for its atoms. Its nearest atoms are in Å from its middle. An atom's moment is the spin in its share of the cell, which can be a neighbour's dangling bond's. A small v is a vacancy.", "notes_with_values_in_HSE06_unless_they_name_another_method": [], "band_gap_eV": {"HSE06": 1.14, "r2SCAN": 0.77}, "binding_energies": {"at_fixed_charge": [{"reaction": "N_Si(0) + S_Si(+1) → N_Si–S_Si(+1)", "binding_eV": {"HSE06": 2.73, "r2SCAN": 2.54, "r2SCAN_in_the_large_cell": 2.54}}, {"reaction": "N_Si(0) + S_Si(0) → N_Si–S_Si(0)", "binding_eV": {"HSE06": 2.58, "r2SCAN": 2.42, "r2SCAN_in_the_large_cell": 2.45}}], "by_fermi_level_in_HSE06": [{"fermi_level": "the valence band's top", "reaction": "N_Si(+1) + S_Si(+2) + 2 e⁻ → N_Si–S_Si(+1)", "binding_eV": {"HSE06": 1.72}}, {"fermi_level": "mid-gap", "reaction": "N_Si(0) + S_Si(+1) → N_Si–S_Si(+1)", "binding_eV": {"HSE06": 2.73}}, {"fermi_level": "the conduction band's bottom", "reaction": "N_Si(-1) + S_Si(0) → N_Si–S_Si(0) + e⁻", "binding_eV": {"HSE06": 2.36}}], "between_neutral_defects_in_HSE06": {"binding_eV": {"HSE06": 2.58}, "with_their_carriers_in_the_crystal": []}}, "stable_charges_in_HSE06": [1, 0], "charge_transition_levels": [{"transition": "(+1/0)", "above_valence_band_eV": {"HSE06": 1.05, "r2SCAN": 0.7, "r2SCAN_in_the_large_cell": 0.67}, "below_conduction_band_in_HSE06_eV": 0.09}], "parts_alone": {"N_Si": {"stable_charges_in_HSE06": [1, 0, -1], "charge_transition_levels": [{"transition": "(+1/0)", "above_valence_band_eV": {"HSE06": 0.47, "r2SCAN": 0.17, "r2SCAN_in_the_large_cell": 0.17}, "below_conduction_band_in_HSE06_eV": 0.68}, {"transition": "(0/-1)", "above_valence_band_eV": {"HSE06": 0.93, "r2SCAN": 0.68, "r2SCAN_in_the_large_cell": 0.67}, "below_conduction_band_in_HSE06_eV": 0.22}]}, "S_Si": {"stable_charges_in_HSE06": [2, 1, 0], "charge_transition_levels": [{"transition": "(+2/+1)", "above_valence_band_eV": {"HSE06": 0.54, "r2SCAN": 0.22, "r2SCAN_in_the_large_cell": 0.22}, "below_conduction_band_in_HSE06_eV": 0.61}, {"transition": "(+1/0)", "above_valence_band_eV": {"HSE06": 0.91, "r2SCAN": 0.58, "r2SCAN_in_the_large_cell": 0.57}, "below_conduction_band_in_HSE06_eV": 0.24}]}}, "states": [{"method": "HSE06, with r²SCAN's change to the finer mesh in its energy", "charge": 1, "stable_for_fermi_levels_eV": [0.0, 1.05], "net_spin_μB": 0, "structure": "One N lies 0.64 Å from a 4-fold site of Si, with 3 Si at 1.83 Å. One S lies on a 4-fold site of Si, with 3 Si at 2.30 Å. Those two atoms are 3.25 Å apart.", "energy_eV": {"HSE06": -13.944}, "of_which_Kumagai_Oba_correction_eV": 0.076, "nearest_atoms": ["N -0.94 -0.94 -0.94", "S 0.94 0.94 0.94", "Si 0.42 -1.80 -1.80", "Si -1.80 0.42 -1.80", "Si -1.80 -1.80 0.42", "Si 2.22 -0.48 2.22", "Si -0.48 2.22 2.22", "Si 2.22 2.22 -0.48"]}, {"method": "HSE06, with r²SCAN's change to the finer mesh in its energy", "charge": 0, "stable_for_fermi_levels_eV": [1.05, 1.14], "net_spin_μB": 1, "structure": "One S lies on a 4-fold site of Si, with 3 Si at 2.31 Å. One N lies 0.64 Å from a 4-fold site of Si, with 3 Si at 1.83 Å. Those two atoms are 3.26 Å apart. No atom near it has a moment of 0.1 μB.", "energy_eV": {"HSE06": -12.892}, "of_which_Kumagai_Oba_correction_eV": 0, "nearest_atoms": ["S 0.94 0.94 -0.94", "N -0.94 -0.94 0.94", "Si -1.80 0.42 1.80", "Si 0.42 -1.80 1.80", "Si -1.80 -1.80 -0.42", "Si 2.21 -0.51 -2.21", "Si -0.51 2.21 -2.21", "Si 2.21 2.21 0.51"]}, {"method": "HSE06, with r²SCAN's change to the finer mesh in its energy", "charge": -1, "stable_for_fermi_levels_eV": null, "net_spin_μB": 0, "structure": "One S lies on a 4-fold site of Si, with 3 Si at 2.32 Å. One N lies 0.63 Å from a 4-fold site of Si, with 3 Si at 1.83 Å. Those two atoms are 3.27 Å apart.", "energy_eV": {"HSE06": -11.616}, "of_which_Kumagai_Oba_correction_eV": 0.101}], "search": {"charges_tried": [-3, -2, -1, 0, 1, 2, 3, 4, 5], "r2SCAN_relaxations_in_the_small_cell": 393, "r2SCAN_relaxations_in_the_main_cell": 11, "HSE06_relaxations": 4}, "host_crystal": {"lattice": "relaxed in r²SCAN", "primitive_cell_Å": ["0.0000 2.7221 -2.7221", "-2.7221 -2.7221 0.0000", "0.0000 2.7221 2.7221"], "atoms_Å": ["Si -2.0415 0.6805 -2.0416", "Si -0.6805 2.0416 2.0416"], "static_permittivity_in_r2SCAN_xx_yy_zz": [11.7, 11.7, 11.7], "supercells": {"small": {"atoms": 64, "nearest_image_Å": 10.9}, "main": {"atoms": 216, "nearest_image_Å": 16.3, "matrix": [[-3, -6, -3], [-3, 0, 3], [-3, 0, -3]], "k_point": [0.23, -0.23, -0.25]}, "large": {"atoms": 512, "nearest_image_Å": 21.8}}}, "run_times": ["search of many r²SCAN relaxations, four at a time, in the small cell, 13 runs (64 atoms): 286 to 1,103 s each on 16 vCPUs (AMD EPYC, Intel Xeon).", "r²SCAN relaxation, in the main cell, 12 runs: 70 to 234 s each on 8 vCPUs (AMD EPYC, Intel Xeon).", "HSE06 band edges, in the primitive cell (2 atoms): 7 s on 32 vCPUs (AMD EPYC).", "r²SCAN band edges, in the primitive cell, 2 runs (2 atoms): 6 to 14 s each on 32 vCPUs (AMD EPYC).", "HSE06 relaxation, in the main cell, 5 runs: 7 to 16 s each on one H100.", "r²SCAN single point, in the main cell on 2×2×2 k-points, 7 runs: 87 to 249 s each on 16 vCPUs (AMD EPYC).", "r²SCAN single point, in the main cell, 3 runs: 71 to 150 s each on 8 vCPUs (AMD EPYC).", "r²SCAN relaxation, in the large cell: 113 s on 32 vCPUs (AMD EPYC).", "r²SCAN relaxation, in the large cell, 3 runs: 9 to 18 s each on one H100."]}